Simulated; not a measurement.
{"formula": "Mg2Ga4Sn", "space_group": "P-1", "property": "orbital make-up of the electronic states", "method": {"name": "r²SCAN, with Löwdin's projections of the states", "program": "our DFT code", "known_error": "In our tests on 61 crystals, our DFT code and VASP agreed within 0.05 eV on a centre and 1 point on a share nine times in ten, but another choice of orbitals often changes a share by 10 to 60% of itself, and typically moves a centre by 0.1 eV, or by 0.3 for an early metal's d and 0.7 for a metal's p."}, "notes": ["Our DFT code projects the states on free atoms' orbitals, made orthogonal by Löwdin's method, and our own script averages over energy, so counts and shares are approximate.", "A shell's centre is the mean energy of the middle 80% of its filled states, over all its element's atoms, and its marks are the means around their 10% and 90% points. Its count includes its share of the bonds, so a formally empty shell has one too.", "Energies are from the Fermi level, and states are counted down to −17 eV. A shell may have gaps between its marks, so its centre is a mean and needn't be a level. Weight in a distant band can pull a mark far out, and the centre too.", "Densities of states are of both spins, and are converged to about 5%, except beside narrow peaks and in dips. Those at the Fermi level are averaged over about 0.1 eV, so beside a steep edge they take in its tail.", "The rest of the states lies in shells that aren't named, such as most elements' outer s, or in no orbital, as between the atoms. Most metals' empty p shells aren't projected on, so their neighbours' counts and shares take in part of that weight.", "These states are calculated without spin–orbit coupling, which would split Sn 5p.", "The remaining notes are on the crystal's structure and ground state.", "r²SCAN puts grey tin, the reference for Sn, about 0.1 eV per atom too far below white tin, the metal (against the real difference in Mehl et al., arXiv:2010.07168). So a metal's formation energy can be about 0.1 eV too high for each Sn atom, as our fit to measured intermetallics also finds, with a wide scatter. That changes its energy above the hull only where elemental Sn is a competing phase."], "values": {"filled_shells": {"Ga 4s": {"electrons_per_atom": 1.2, "centre_eV": -6.16, "lower_mark_eV": -9.8, "upper_mark_eV": -1.8}, "Ga 4p": {"electrons_per_atom": 2.3, "centre_eV": -3.45, "lower_mark_eV": -8.2, "upper_mark_eV": -0.6}, "Sn 5s": {"electrons_per_atom": 1.6, "centre_eV": -6.77, "lower_mark_eV": -9.8, "upper_mark_eV": -1.8}, "Sn 5p": {"electrons_per_atom": 2.7, "centre_eV": -2.87, "lower_mark_eV": -7.1, "upper_mark_eV": -0.6}}, "states_at_the_fermi_level_per_eV_per_atom": 0.28, "mean_states_per_eV_per_atom_in_ranges_from_the_fermi_level": {"−1.5 to 0 eV": 0.4, "−0.3 to 0 eV": 0.32, "0 to 0.3 eV": 0.28, "0 to 1.5 eV": 0.33}, "shares_at_the_fermi_level_percent": {"Ga 4p": 53, "Sn 5p": 20, "Ga 4s": 11, "Sn 5s": 4, "the rest": 13}, "states_at_the_fermi_level_per_eV_per_atom_of_its_element": {"Ga 4s": 0.054, "Ga 4p": 0.26, "Sn 5s": 0.074, "Sn 5p": 0.39}}, "structure": {"cell": {"a": 6.461, "b": 6.524, "c": 7.924, "alpha": 110.38, "beta": 96.07, "gamma": 108.73}, "sites": [["Mg", "1a", 0, 0, 0], ["Mg", "1h", 0.5, 0.5, 0.5], ["Mg", "2i", 0.0051, 0.2491, 0.4711], ["Ga", "2i", 0.1519, 0.3645, 0.8769], ["Ga", "2i", 0.183, 0.5034, 0.2298], ["Ga", "2i", 0.2606, 0.9716, 0.3144], ["Ga", "2i", 0.393, 0.1839, 0.6834], ["Sn", "2i", 0.3728, 0.8136, 0.8193]], "relaxed_in": "r²SCAN", "starting_structure": "a calculated one from the Alexandria database"}, "ground_state": {"method": "r²SCAN", "program": "our DFT code", "energy_above_hull_meV_per_atom": 111, "magnetic_order": "none"}, "notes_on_the_results": {"notes": ["Within 1.5 eV of the Fermi level the density of states, per eV and atom and averaged over about 0.1 eV, is highest (0.45) at −1.00 eV. Within 1.5 eV of the Fermi level it is lowest (0.28) at +0.20 eV.", "The remaining notes are on the crystal's structure and ground state.", "The crystal's relaxation began in space group P1 with 14 atoms in the primitive cell, and ended within 0.03 Å of the higher symmetry of space group P-1."]}, "run_times": {"this_property": ["Our DFT code, r²SCAN single point with density of states (14 atoms, 210 k-points, 1,188-point k-mesh for the density of states): 4.8 min on 16 vCPUs (Intel Xeon)."]}}